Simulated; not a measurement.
{"formula": "YPd6In", "space_group": "P4/mmm", "property": "relaxed structure and formation energy", "method": {"name": "r²SCAN", "program": "dft", "known_error": "On alloys and other crystals with few anions or none in our tests, it missed measured formation enthalpies by 0.05 eV per atom and volumes by 1.5% on average. Its competing phases and elements may have used any of our builds. Put on one zero, their energies agreed within 0.13 meV per atom in nine of ten, but about one magnetic run in fifty ended in another state."}, "notes": ["A learned potential took the relaxation's first steps, and DFT finished it. No distortion of lower symmetry was looked for, except any that an order of spins or orbitals brings, so the crystal may be unstable against one.", "The hull is built from a list of measured and predicted phases of these elements, in the same method. Most of those were relaxed by a learned potential and then loosely by DFT, which in a few left the potential's cell as it was.", "In our tests the cohesive energies of 22 transition metals missed by 0.4 eV per atom on average, and a compound carries its elements' errors in proportion.", "The states at the Fermi level are averaged over about 0.1 eV.", "A label such as Pd1 counts that element's sites, in the structure's order.", "The formation energy is relative to hcp Y (ferromagnetic in r²SCAN, unlike the real metal; the moments lower that metal by about 40 meV per Y atom), fcc Pd (ferromagnetic in r²SCAN, unlike the real metal; the moments lower that metal by about 10 meV per Pd atom) and tetragonal In.", "Our list of phases has no other structure of this formula, so none was compared."], "structure": {"cell": {"a": 4.054, "c": 8.082}, "sites": [["Y", "1a", 0, 0, 0], ["Pd", "1c", 0.5, 0.5, 0], ["Pd", "1d", 0.5, 0.5, 0.5], ["Pd", "4i", 0, 0.5, 0.2576], ["In", "1b", 0, 0, 0.5]], "relaxed_in": "r²SCAN", "before_relaxation": {"source": "a calculated one from the Alexandria database", "space_group": "P4/mmm", "cell": {"a": 4.09, "c": 8.172}, "sites": [["Y", "1a", 0, 0, 0], ["Pd", "1c", 0.5, 0.5, 0], ["Pd", "1d", 0.5, 0.5, 0.5], ["Pd", "4i", 0, 0.5, 0.257], ["In", "1b", 0, 0, 0.5]]}}, "values": {"formation_energy_eV_per_atom": -0.679, "energy_above_hull_meV_per_atom": 14, "cohesive_energy_eV_per_atom": 4.57, "band_gap_eV": 0.0, "states_at_fermi_level_per_eV_per_atom": 0.64, "unenhanced_sommerfeld_coefficient_mJ_per_K2_per_mol_of_atoms": 1.5, "density_g_per_cm3": 10.53, "volume_Å3_per_atom": 16.6, "magnetic_order": "none", "dimensions_of_bonding": 3, "is_polar": false, "nearest_neighbours_Å": {"Pd–In": 2.82, "Pd–Pd": 2.82, "Y–Pd": 2.87}, "neighbours": {"Y": "12 Pd (4 at 2.87 and 8 at 2.91 Å) [cuboctahedron]", "Pd1": "4 Y at 2.87 Å and 8 Pd at 2.91 Å [cuboctahedron]", "Pd2": "8 Pd at 2.82 Å and 4 In at 2.87 Å [cuboctahedron]", "Pd3": "8 Pd (2 at 2.82, 4 at 2.87 and 2 at 2.91 Å), 2 In at 2.82 Å and 2 Y at 2.91 Å [cuboctahedron]", "In": "12 Pd (8 at 2.82 and 4 at 2.87 Å) [cuboctahedron]"}, "lowest_mixture_of_other_formulas": [{"formula": "Pd3In", "space_group": "I4/mmm", "share_of_atoms": 0.5, "formation_energy_eV_per_atom": -0.503, "structure_is_from": "the Materials Project"}, {"formula": "YPd3", "space_group": "Pm-3m", "share_of_atoms": 0.5, "formation_energy_eV_per_atom": -0.883, "structure_is_from": "the Materials Project"}], "energy_above_that_mixture_meV_per_atom": 14}, "notes_on_the_results": {"notes": ["The relaxed crystal is itself among the listed phases, one from Alexandria.", "No lower state came from starting with parallel spins."]}, "run_times": {"relaxation_and_ground_state": ["The learned potential PET-MAD, first guess at the structure, which DFT may not use (8 atoms): 13 s on 4 vCPUs (AMD EPYC).", "r²SCAN single point, 5 runs (8 atoms): from 7 s (216 k-points, light settings) to 14 s (648 k-points) on 4 vCPUs (AMD EPYC), summing to 48 s.", "r²SCAN relaxation (8 atoms, 294 k-points, 6 steps): 16 s on 4 vCPUs (AMD EPYC).", "r²SCAN single point with band energies (8 atoms, 384 k-points, bands at 160 k-points): 19 s on 4 vCPUs (AMD EPYC).", "Together these used 6.4 vCPU-minutes."]}}